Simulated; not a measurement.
{"formula": "CaCo2O4", "space_group": "Pnma", "property": "point defect", "of": {"defect": "interstitial O"}, "method": {"name": "DD-RSH-CAM supercell at one k-point, with the atoms held where r²SCAN left them after a search in PBEsol, and corrected for its size", "program": "VASP 6.6.1, with our DFT code for the band gap and the permittivities, and pydefect 0.10.1 for the correction"}, "notes": ["Charges from 0 to −2 were calculated, in a supercell of 112 atoms whose images lie 10.5 Å apart. There, at one mean-value k-point, away from Γ, VASP relaxed twelve defect structures with PBEsol, and then, with r²SCAN, the best at each charge that the defect held. A relaxation stops, often at its first step in the second functional, once it is predicted to gain under 4 meV more in the first or 8 meV in the second, and that gain is counted. One that runs out of steps may have up to 50 meV left. The size correction (after Kumagai and Oba) uses a static permittivity of 11.4 to 11.6 by axis.", "VASP then ran DD-RSH-CAM on three of the defect's structures and on the perfect cell, with the atoms held. Those are the states that were stable in r²SCAN or might become so, and the hybrid hasn't tested any other charge. The valence-band top is the perfect cell's highest level, moved by r²SCAN's step from its k-point to the true top, and the gap of 5.4 eV is DD-RSH-CAM's by our DFT code. DD-RSH-CAM's share of exact exchange falls from 100% at short range to 13% at long range, which is the inverse of the crystal's electronic permittivity, and is half way between at 0.3 Å. Where a band edge is made of d levels whose shell isn't full, DD-RSH-CAM's gap can be far too wide: by 1 to 3 eV in the monoxides from MnO to NiO (Liu et al., 2020, J. Phys.: Condens. Matter 32, 015502). In our tests it is 0.7 eV too wide in TiO₂, whose shell is empty, and in LiCoO₂, whose cobalt has no moment, it is 6.5 eV where HSE06 gives 4.2.", "The remaining notes are on the crystal's structure and ground state.", "A real form can lie above another if it is made at high pressure or temperature. DFT can also misrank two forms, as r²SCAN puts rutile above anatase, and hcp Co above bcc.", "The gap in r²SCAN is typically 20 to 30% too narrow, by our tests."], "caution": "Some of these results are doubtful; see the notes after them.", "structure": {"cell": {"a": 8.763, "b": 2.899, "c": 10.244}, "sites": [["Ca", "4c", 0.2385, 0.25, 0.1638], ["Co", "4c", 0.056, 0.25, 0.3883], ["Co", "4c", 0.0844, 0.25, 0.9024], ["O", "4c", 0.0804, 0.25, 0.5719], ["O", "4c", 0.3026, 0.25, 0.8453], ["O", "4c", 0.3862, 0.25, 0.5235], ["O", "4c", 0.4681, 0.25, 0.288]], "relaxed_in": "r²SCAN", "starting_structure": "a calculated one from the Materials Project"}, "values": {"stable_charges": null, "transition_levels": null}, "ground_state": {"method": "r²SCAN", "program": "our DFT code", "energy_above_hull_meV_per_atom": 34, "magnetic_order": "none"}, "notes_on_the_results": {"notes": ["Its levels in DD-RSH-CAM aren't settled, since not every run finished soundly.", "Counting from the valence-band top, the study from r²SCAN's energies, in HSE06's gap of 3.6 eV, has no level in the gap.", "These further numbers aren't settled. By DD-RSH-CAM's own states, at 0 and −2, the charge is 0 throughout the gap.", "Only its likeliest places were calculated, so a lower one may have been missed. The host's Co may turn high-spin beside a defect, which wasn't sought, so lower states may have been missed.", "The remaining notes are on the crystal's structure and ground state.", "The crystal lies 34 meV per atom above another structure of this formula, one from the Materials Project in space group Pmmn."], "on_the_method": {"known_error": "This sort of defect wasn't checked systematically, but donors' levels deeper than 0.1 eV were 0.4 eV from measured ones on average, and anion vacancies' 0.2 eV."}}, "run_times": {"this_property": ["Our DFT code, r²SCAN DFPT permittivity and Born charges with their ground state (28 atoms, 108 k-points, further k-points of its own for the field's response): 45 s on 16 vCPUs (AMD EPYC).", "Our DFT code, RPA@r²SCAN dielectric matrix at one q-point with its ground state (28 atoms, 3 k-points, 1,086 empty bands, 150 eV screening cutoff): 43 s on 16 vCPUs (Intel Xeon).", "Our DFT code, DD-RSH-CAM single point (28 atoms, 81 k-points): 7.0 min on 16 vCPUs (Intel Xeon).", "Our DFT code, DD-RSH-CAM's screened stand-in single point with band energies (28 atoms, 81 k-points, bands at 4 k-points): 9.3 min on 16 vCPUs (Intel Xeon).", "Our DFT code, r²SCAN single point (28 atoms, 40 k-points): 13 s on 4 vCPUs (AMD EPYC).", "Our DFT code, HSE06 single point with band energies (28 atoms, 81 k-points, bands at 4 k-points): 5.1 min on 16 vCPUs (AMD EPYC).", "Our DFT code, r²SCAN single point with band energies (28 atoms, 108 k-points, bands at 4 k-points): 30 s on 4 vCPUs (AMD EPYC).", "Our DFT code, r²SCAN DFPT Γ-point phonons, permittivity and Born charges with their ground state (28 atoms, 108 k-points, further k-points of its own for the field's response): 1.9 min on 16 vCPUs (AMD EPYC).", "pydefect, finite-size charge corrections, 7 runs: 2 to 3 s each on 4 vCPUs (AMD EPYC), summing to 18 s.", "Its runs, timed or not, include those on the perfect crystal, and the semilocal search for the defect's structures."]}}